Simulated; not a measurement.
{"formula": "MnNi15Sn4", "space_group": "P4/mmm", "property": "magnetic ground state among collinear orders", "method": {"name": "r²SCAN", "program": "dft", "known_error": "On metals of V to Ni other than oxides and halides in our tests, it told rightly whether a magnet has a net moment or is an antiferromagnet in 82 of 96, made strong magnets' net moments 14% too large on average, and gave moments to 13 of 22 that have no magnetic order. Its competing phases and elements may have used any of our builds. Put on one zero, their energies agreed within 0.13 meV per atom in nine of ten, but about one magnetic run in fifty ended in another state."}, "notes": ["The moments are spins alone, and a site's is that within a sphere whose radius is about 0.4 of its atom's shortest bond.", "A label such as Ni1 counts that element's sites, in the structure's order.", "The values with spin–orbit coupling rest on a further run, with no atom moved and the spins started along c. All the others leave it out.", "Moments that are too large can reverse the polarisation's sign, as they do in iron.", "In our tests r²SCAN made most magnetic metals' net moments too large, a few by over half. A weak moment can be several times too large, and even a large one may not be real."], "caution": "Some of these results are doubtful; see the notes after them.", "structure": {"cell": {"a": 3.672, "c": 18.242}, "sites": [["Mn", "1a", 0, 0, 0], ["Ni", "1c", 0.5, 0.5, 0], ["Ni", "2e", 0, 0.5, 0.5], ["Ni", "2h", 0.5, 0.5, 0.1966], ["Ni", "2h", 0.5, 0.5, 0.3985], ["Ni", "4i", 0, 0.5, 0.0929], ["Ni", "4i", 0, 0.5, 0.2966], ["Sn", "2g", 0, 0, 0.1944], ["Sn", "2g", 0, 0, 0.3984]], "relaxed_in": "r²SCAN", "starting_structure": "a calculated one from the Alexandria database"}, "values": {"magnetic_order": "ferromagnetic", "kind_of_order_is_decided_in_this_method": false, "net_moment_μB_per_formula_unit": 6.96, "magnetisation_T": 0.33, "site_moments_μB": {"Mn": 3.6, "Ni1": 0.72, "Ni2": 0.04, "Ni3": 0.2, "Ni4": 0.06, "Ni5": 0.54, "Ni6": 0.09}, "spin_polarisation_at_fermi_level_percent": -48, "with_spin_orbit": {"sizes_of_spin_moments_μB": {"Mn": 3.61, "Ni": {"from": 0.06, "to": 0.72}}, "net_spin_moment_μB_per_formula_unit": 7.13}, "without_it_on_the_same_k_points": {"sizes_of_spin_moments_μB": {"Mn": 3.61, "Ni": {"from": 0.06, "to": 0.73}}, "net_spin_moment_μB_per_formula_unit": 7.17}, "list_of_orders": [{"order": "parallel spins", "energy_meV_per_magnetic_atom": 0}, {"order": "spins opposed in none of the Mn–Mn pairs at 3.67 Å and all at 18.24 Å", "energy_meV_per_magnetic_atom": 0.8}, {"order": "spins opposed in 1/4 of the Mn–Mn pairs at 3.67 Å and none at 18.24 Å", "energy_meV_per_magnetic_atom": 39}, {"order": "spins opposed in half of the Mn–Mn pairs at 3.67 Å and all at 18.24 Å", "energy_meV_per_magnetic_atom": 52}, {"order": "spins opposed in all of the Mn–Mn pairs at 3.67 Å and none at 18.24 Å", "energy_meV_per_magnetic_atom": 58}]}, "ground_state": {"method": "r²SCAN", "program": "dft", "energy_above_hull_meV_per_atom": 16}, "notes_on_the_results": {"notes": ["By their coarse meshes of k-points, the list's energies can be several meV off.", "The polarisation is averaged over about 0.1 eV, and is negative since it favours the minority spin.", "The magnetic order is undecided, since the lowest states are too close to rank with confidence. One of them has opposed spins and no net moment, and the values are for another.", "This is the lowest state found from eight collinear starts. The list's distances and energies, per magnetic atom, are from rougher runs with fewer k-points, on the structure relaxed from parallel spins. With the full k-points, and relaxed only where that promised a gain, the best other state lies 0.5 meV per magnetic atom higher. The list leaves out further states, from +52 up. The atoms that count as magnetic here are all of the Mn and 1/3 of the Ni."]}}